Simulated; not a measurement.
{"formula": "Np(PO4)F", "space_group": "P2_1/c", "property": "refractive index and optical absorption", "method": {"name": "r²SCAN by independent particles, moved to HSE06's gap, without excitons, local fields, phonons or spin–orbit coupling", "program": "dft", "known_error": "We have no test on magnets, and in our tests on 54 other crystals with direct gaps over 1.2 eV, it missed the refractive index measured below the gap by 3% on average."}, "notes": ["Spin–orbit coupling, which is left out, splits a partly filled f shell, and may change the gap and this spectrum markedly.", "The onsets share the error of HSE06's gap. We have no test on such magnets, and in our tests on four magnetic dioxides of actinides HSE06 missed the measured gap by 0.3 eV on average.", "Coordinates of k are in the reciprocal axes of the conventional cell.", "The remaining notes are on the crystal's structure and ground state.", "A partly filled 5f shell has several states in r²SCAN, and a calculation can end in one that is up to 0.1 eV per atom above the lowest, with another gap and another ranking of the magnetic orders. An order of the 5f electrons can distort a crystal far more here than it really does: in our tests it strained a cubic one by 3.5%.", "The ground state's moments on neptunium are the spins alone, without the orbital moments that spin–orbit coupling brings. The real moments on neptunium, and their order, may be quite different, or they may vanish.", "r²SCAN puts the filled 5f levels of neptunium too high and the empty ones too low, so the real gap may be much wider than r²SCAN's, as it was by 1.5 to 2 eV in our tests of three dioxides.", "r²SCAN can choose the wrong magnetic order, or give one to a crystal that really has none."], "values": {"refractive_index_at_long_wavelengths": 1.76, "electronic_permittivity": 3.1, "refractive_index_at_589_nm": 1.79, "refractive_index_at_589_nm_by_polarisation": {"at 42° from a": 1.76, "at 40° from c": 1.78, "along b": 1.83}, "birefringence_at_long_wavelengths": 0.064, "birefringence_at_589_nm": 0.069, "abbe_number": 37, "onset_of_direct_absorption_at_1_per_μm_eV": 3.69, "onset_above_band_gap_eV": 0.05, "onset_of_direct_absorption_at_10_per_μm_eV": 5.34, "direct_absorption_at_589_nm_per_μm": 0, "efficiency_of_an_ideal_solar_cell_0.5_μm_thick_by_direct_absorption_percent": 0.5}, "structure": {"cell": {"a": 6.959, "b": 6.319, "c": 8.659, "beta": 91.7}, "sites": [["Np", "4e", 0.2477, 0.1515, 0.4464], ["P", "4e", 0.2556, 0.6834, 0.6047], ["O", "4e", 0.0794, 0.6745, 0.0628], ["O", "4e", 0.2555, 0.6152, 0.7721], ["O", "4e", 0.2627, 0.0058, 0.9957], ["O", "4e", 0.4256, 0.6638, 0.0741], ["F", "4e", 0.2273, 0.1917, 0.7138]], "relaxed_in": "r²SCAN", "starting_structure": "a calculated one from the Materials Project"}, "ground_state": {"method": "r²SCAN", "program": "dft", "energy_above_hull_meV_per_atom": 0, "magnetic_order": "antiferromagnetic"}, "notes_on_the_results": {"notes": ["Every transition is moved up by 2.19 eV, which makes the least direct gap 3.69 eV, as in HSE06. The band gap in HSE06 is 3.65 eV, and without phonons nothing is absorbed between the two.", "The transition across r²SCAN's least direct gap, at the zone-boundary point k = (0.5, 0.5, 0), is forbidden or nearly so: its Kane energy 2|p|²/m is under 0.01 eV. No transition at that point up to 3.0 eV higher has a mean Kane energy of 1 eV.", "Some polarisation reaches 1 per μm at 3.69 eV, and at 3.96 eV all of them do, a spread of 0.28 eV. The first polarisation lies at 9° from c and the last at 17° from a, 84° apart. In between, the strongest absorption falls back to 0.75 per μm, at 3.93 eV.", "Up to 11 eV, the mean ε₂, smoothed, has 5 peaks, of which the lowest in energy and the most prominent are 0.43 at 4.1 eV, 1.6 at 6.5 eV, 1.8 at 7.4 eV and 1.9 at 8.4 eV.", "The shift exceeds the gap that it corrects, so the strength of the absorption near the edge is uncertain. Where that absorption is strong, the index is uncertain too, even at long wavelengths. In a magnet one shift for all transitions is crude, and those within an ion's own shell, which colour many such crystals, are missing. With Np, spin–orbit coupling could lower the edge by anything from almost nothing to about 1.2 eV, depending on which states form it. If p, d or f levels of Np form a band edge, spin–orbit coupling mixes them, which can brighten a weak or forbidden transition, though not one that parity forbids, and can shrink the spread between polarisations. r²SCAN misplaces the f levels of Np, so the transitions from or to them are unreliable.", "The remaining notes are on the crystal's structure and ground state.", "The crystal's relaxation began in space group Pnma with 28 atoms in the primitive cell, and didn't keep that symmetry."]}, "run_times": {"this_property": ["HSE06 single point with band energies, 2 runs (28 atoms, 24 k-points, bands at 4 k-points, spin-polarised): 14 to 16 min each on 16 vCPUs (AMD EPYC).", "PBEsol+U single point, with its SCF unconverged (28 atoms, 8 k-points, spin-polarised): 70 s on 4 vCPUs (AMD EPYC).", "PBEsol+U single point, 2 runs (28 atoms, 8 k-points, spin-polarised): 18 s to 2.8 min each on 4 vCPUs (AMD EPYC).", "PBEsol+U search for the lowest filling of the orbitals (28 atoms, 8 k-points, spin-polarised, light settings): 3.7 min on 4 vCPUs (AMD EPYC).", "r²SCAN single point with independent-particle optics, 2 runs (28 atoms, 96 k-points, spin-polarised): 4.8 min (1 k-point for the optics, 88 empty bands) and 28 min (131 empty bands) on 16 vCPUs (AMD EPYC).", "Together these used 17 vCPU-hours."]}}